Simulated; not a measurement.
{"film": "amorphous InGaZnO₄ (cooled at 3 K/ps)", "defect": "an oxygen vacancy", "method": "Plane-wave PAW DFT in VASP 6.6.1, with the potentials In_d, Ga_d_GW, Zn, O and H, at 450 eV, in a periodic amorphous cell of about 72 metal atoms, made self-consistent at the one k-point (¼, ¼, ¼). Each run begins with a rough one in PBEsol, which in a charged cell gives a BRMIX warning, as it starts from neutral atoms. Every run is a single point at a structure that r²SCAN relaxed in our DFT code, in a cell that a learned potential had quenched. A defect's structure is a minimum from a search about one site. It needn't be the lowest there, nor its charge the stable one. The cell has one defect for about 100 O, and a uniform background cancels any charge. Its O are matched to the perfect film's by the least movement, which also names any vacant site, and a distance from the defect is from the nearest of that site and its H. r²SCAN and LAK are meta-GGAs, and HSE06 is a screened hybrid. A hyperfine coupling, as ESR or ENDOR sees it, is between the cell's one unpaired electron and a nucleus, with the atoms at rest, scalar relativity and no spin–orbit coupling. It has an isotropic (Fermi contact) part and a dipolar one, and its principal values include both. The core's polarisation is included for O, and left out for the metals. The nuclear g-factors are 5.586 for ¹H, −0.758 for ¹⁷O, 1.231 for ¹¹⁵In, 1.344 for ⁶⁹Ga and 0.350 for ⁶⁷Zn, from PySCF's table. An atom's spin is that within its own sphere, so the atoms' spins add up to less than one, and H's small sphere holds only about 37% of a neutral H atom's. The spread is the share of the atoms over which the spin lies, by the participation ratio of their spins' sizes. The pattern's standard deviation is that in field of all the ESR lines together, resolved splittings included, from the couplings of all the cell's In, Ga and H, taken as those isotopes, over all directions, at a g of 2 and in a much greater field. It isn't one line's width, and where one nucleus gives most of it, ESR may see separate lines. In, Ga and Zn count as bonded to O within 2.65, 2.35 and 2.5 Å, and to H within 2.45, 2.2 and 2.25, and H to O within 1.3.", "film's_making": "The film is modelled by 8 cubic, periodic and stoichiometric cells of 168 atoms, with no surface and no hydrogen of their own. A learned potential cooled each from a melt, at 3 K/ps from 1,900 to 700 K, at no pressure. r²SCAN relaxed the cells to zero pressure, though a cube keeps a shear stress of about 1 GPa, and aged them: it put a vacancy (neutral, and +2) or a proton at each O, or a hydride beside each metal atom, relaxed, undid that and relaxed again, and kept any form that was over 0.04 eV lower with no O–O or metal–metal bond. A wider search can still find lower ones. A sputtered or ALD film isn't made so, and its structure may differ.", "known_errors": "Such a form is almost never the stable one, and many sites have none. Of about 2,100, 99% lay over the mean of the two neighbouring charges in HSE06, and a neutral H atom by 1.7 to 3.2 eV. In eight small radicals in r²SCAN, each element's largest principal values were on average within 3% of those of PySCF with all electrons. In another, whose spin lies in a p orbital of O, r²SCAN's isotropic part there was 50% too large, and HSE06's 4%. At a Zn with spin in its d shell, the core's term that is left out can exceed the isotropic coupling. In six defects' cells in r²SCAN, four k-points moved the largest isotropic coupling by at most 3%, though in three the gap closed, so a larger cell, which wasn't tried, might not hold the electron so. LAK's and HSE06's values are at r²SCAN's structure, and would differ at their own. No second code has repeated a film.", "lab_check": "Against the largest principal values at ten nuclei, of interstitial Zn in ZnSe, H in CaF₂, muonium in MgO and the radicals ZnH, GaO and InO, HSE06's median miss was 5%, with eight within 30%, which passes our bars of 15% and three quarters. r²SCAN's was 5%, and LAK's 6%. But the only Ga and In among them, in GaO and InO, were 46 and 68% too small in HSE06, 30 and 44% in r²SCAN, and 10 and 12% in LAK. We found no measured coupling of a vacancy, or in a film.", "series": "Hyperfine couplings: oxygen vacancies in amorphous InGaZnO₄ (cooled at 3 K/ps)", "cell": {"name": "cell 6, site 91", "atoms_with_no_defect": "In24 Ga24 Zn24 O96", "side_Å": 12.9, "film's_density_g/cm³": 5.88}, "charge": "+1", "metals_about_the_vacant_site_in_the_perfect_film": "InGaZn", "atoms_within_4_Å_of_the_defect_or_described_below,_by_their_numbers_in_this_cell,_xyz_in_Å": "the vacant site: 0.00 0.00 0.00; In 19: -0.94 0.86 1.48; Zn 71: 0.34 -0.13 -1.98; O 133: 1.95 0.36 -1.26; Ga 24: 1.08 -1.97 1.26; O 94: -0.44 -2.70 0.31; O 110: -0.19 -1.04 2.57; O 131: 1.15 2.67 0.42; O 120: 2.28 -0.65 1.81; Ga 45: 2.55 1.85 -0.46; O 100: 2.32 -2.42 -0.17; O 135: 1.17 -1.86 -2.56; O 83: -2.77 1.85 -0.59; O 111: 0.34 1.59 3.07; O 104: -2.97 0.29 1.95; O 132: -0.63 0.31 -3.52; O 112: -1.43 3.05 1.48; In 0: 0.65 -3.46 -1.30; Zn 48: 2.09 2.37 2.37; In 9: 3.27 -1.30 -1.82; In 8: -1.00 -2.91 3.02; In 11: 0.69 0.81 -5.11", "about_this_form": ["In r²SCAN this form's highest filled level lies over the conduction edge or within 0.6 eV of it, so in a larger cell the band may take its electrons."], "electrons": "one more than O²⁻, OH⁻, H⁻ and H₂ need", "spin's_spread": {"r²SCAN": 0.034, "LAK": 0.032, "HSE06": 0.024}, "atom_with_the_most_spin_in_its_sphere": {"r²SCAN": "In 19", "LAK": "In 19", "HSE06": "In 19"}, "nuclei,_which_are_any_H_and_the_atoms_with_the_most_spin_or_contact_density": [{"nucleus": "¹¹⁵In of atom 19", "neighbours": "O at 2.16, 2.16, 2.24 and 2.32 Å; nearest metal Zn at 3.29 Å", "from_the_defect_Å": 1.96, "in_the_perfect_film": "O at 2.05, 2.11, 2.16, 2.16 and 2.36 Å; nearest metal Ga at 3.03 Å", "moved_from_there_Å": 0.09, "spin_in_s,_p_and_d": {"r²SCAN": "0.169 0.076 0.000", "LAK": "0.180 0.082 -0.003", "HSE06": "0.202 0.077 0.003"}, "isotropic_coupling_MHz": {"r²SCAN": 5262, "LAK": 5217, "HSE06": 5772}, "principal_values_MHz": {"r²SCAN": [5188, 5189, 5409], "LAK": [5137, 5138, 5376], "HSE06": [5692, 5693, 5933]}}, {"nucleus": "¹⁷O of atom 110", "neighbours_(and_how_many_O_each_metal_has)": "Ga at 2.04 Å (5 O), In at 2.09 Å (5 O), In at 2.19 Å (6 O), In at 2.32 Å (4 O)", "from_the_defect_Å": 2.78, "in_the_perfect_film": "Ga at 2.04 Å (5 O), In at 2.09 Å (6 O), In at 2.16 Å (6 O), In at 2.36 Å (5 O)", "moved_from_there_Å": 0.06, "spin_in_s,_p_and_d": {"r²SCAN": "0.006 0.028 0.000", "LAK": "0.006 0.031 0.000", "HSE06": "0.007 0.029 0.000"}, "isotropic_coupling_MHz": {"r²SCAN": -57.5, "LAK": -57.2, "HSE06": -62.8}, "principal_values_MHz": {"r²SCAN": [-51.9, -51.9, -68.6], "LAK": [-51.4, -51.6, -68.5], "HSE06": [-56.7, -56.7, -75.0]}}, {"nucleus": "¹⁷O of atom 104", "neighbours_(and_how_many_O_each_metal_has)": "Zn at 1.87 Å (3 O), In at 2.15 Å (5 O), In at 2.16 Å (4 O), Zn at 2.40 Å (5 O)", "from_the_defect_Å": 3.57, "in_the_perfect_film": "Zn at 1.88 Å (3 O), In at 2.11 Å (5 O), In at 2.17 Å (5 O), Zn at 2.43 Å (5 O)", "moved_from_there_Å": 0.03, "spin_in_s,_p_and_d": {"r²SCAN": "0.005 0.024 0.000", "LAK": "0.005 0.026 0.000", "HSE06": "0.006 0.025 0.000"}, "isotropic_coupling_MHz": {"r²SCAN": -46.3, "LAK": -45.1, "HSE06": -49.7}, "principal_values_MHz": {"r²SCAN": [-41.5, -41.6, -56.0], "LAK": [-40.2, -40.4, -54.6], "HSE06": [-44.2, -44.3, -60.4]}}, {"nucleus": "⁶⁷Zn of atom 71", "neighbours": "O at 1.84, 1.88 and 2.01 Å; nearest metal Ga at 3.13 Å", "from_the_defect_Å": 2.01, "in_the_perfect_film": "O at 1.90, 1.93, 1.96 and 2.11 Å; nearest metal In at 3.17 Å", "moved_from_there_Å": 0.19, "spin_in_s,_p_and_d": {"r²SCAN": "0.009 0.011 0.006", "LAK": "0.007 0.011 0.009", "HSE06": "0.009 0.011 0.005"}, "isotropic_coupling_MHz": {"r²SCAN": 41.9, "LAK": 32.4, "HSE06": 36.8}, "principal_values_MHz": {"r²SCAN": [38.6, 40.9, 46.2], "LAK": [28.4, 31.4, 37.5], "HSE06": [33.6, 35.6, 41.1]}}, {"nucleus": "¹¹⁵In of atom 8", "neighbours": "O at 2.05, 2.09, 2.14, 2.15 and 2.28 Å; nearest metal Zn at 2.83 Å", "from_the_defect_Å": 4.32, "in_the_perfect_film": "O at 2.09, 2.12, 2.14, 2.19, 2.21 and 2.47 Å; nearest metal Zn at 2.80 Å", "moved_from_there_Å": 0.25, "spin_in_s,_p_and_d": {"r²SCAN": "0.004 0.001 0.000", "LAK": "0.003 0.001 0.000", "HSE06": "0.004 0.001 0.000"}, "isotropic_coupling_MHz": {"r²SCAN": 116, "LAK": 94, "HSE06": 109}, "principal_values_MHz": {"r²SCAN": [114, 114, 120], "LAK": [92, 92, 98], "HSE06": [107, 107, 113]}}, {"nucleus": "¹¹⁵In of atom 11", "neighbours": "O at 2.12, 2.13, 2.13, 2.16 and 2.23 Å; nearest metal Ga at 3.11 Å", "from_the_defect_Å": 5.22, "in_the_perfect_film": "O at 2.10, 2.13, 2.13, 2.14 and 2.25 Å; nearest metal Ga at 3.11 Å", "moved_from_there_Å": 0.06, "spin_in_s,_p_and_d": {"r²SCAN": "0.003 0.001 0.000", "LAK": "0.003 0.001 0.000", "HSE06": "0.002 0.000 0.000"}, "isotropic_coupling_MHz": {"r²SCAN": 102, "LAK": 83, "HSE06": 71}, "principal_values_MHz": {"r²SCAN": [102, 102, 104], "LAK": [82, 82, 84], "HSE06": [71, 71, 72]}}], "ESR_pattern's_standard_deviation_mT": {"whole": {"r²SCAN": 540.6, "LAK": 535.8, "HSE06": 592.8}, "without_the_nucleus_that_adds_most": {"r²SCAN": 24.1, "LAK": 19.0, "HSE06": 19.9}}, "run_times": ["r²SCAN single point with spin, and hyperfine couplings, in VASP (167 atoms): 2,747 s on 16 vCPUs (AMD EPYC).", "LAK single point with spin, and hyperfine couplings, in VASP (167 atoms): 2,337 s on 16 vCPUs (AMD EPYC).", "HSE06 single point with spin, and hyperfine couplings, in VASP (167 atoms): 3,950 s on 32 vCPUs (Intel Xeon)."]}